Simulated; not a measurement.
{"formula": "LaGaO3", "space_group": "Pnma", "property": "the elastic constants, and the bulk, shear and Young's moduli", "method": {"name": "small strains, starting from the crystal as relaxed in vdW-DF3-opt2", "program": "VASP 6.6.1", "run_in": "vdW-DF3-opt2", "as_run": ["VASP strained the relaxed crystal, in vdW-DF3-opt2."], "in_general": "The cell is strained slightly along each independent direction, its atoms are relaxed, and the elastic constants are read from the stresses, in the ground state's own method and magnetic order. The moduli are Hill's means for a dense polycrystal at 0 K. They say how a perfect crystal gives at first, and nothing of when it yields or breaks. Our DFT code, VASP or ABINIT gives the forces and stresses, and our own scripts fit the constants to them. Outside our DFT code they also relax the atoms, and they correct VASP's stress for its cutoff."}, "notes": ["VASP strained the relaxed crystal, in vdW-DF3-opt2."], "structure": {"cell": {"a": 5.525, "b": 7.812, "c": 5.532}, "sites": [["La", "4c", 0.0279, 0.25, 0.4936], ["Ga", "4a", 0, 0, 0], ["O", "4c", -0.0117, 0.25, 0.9267], ["O", "8d", 0.2191, 0.5394, 0.7198]], "relaxed_in": "vdW-DF3-opt2", "starting_structure": "a measured one from the Crystallography Open Database"}, "values": {"bulk_modulus_in_GPa": 161, "shear_modulus_in_GPa": 81, "Young's_modulus_in_GPa": 208}, "notes_on_the_results": {"notes": ["Elastic constants in GPa (atoms relaxed under strains of about 1%, x along a and y in the plane of a and b): C₁₁ = 241, C₁₂ = 95.8, C₁₃ = 104, C₂₂ = 250, C₂₃ = 137, C₃₃ = 299, C₄₄ = 93.3, C₅₅ = 68.8, C₆₆ = 95.6.", "A polycrystal, by Hill's mean: bulk modulus 161 GPa, shear modulus 80.7 GPa, Young's modulus 208 GPa, Poisson's ratio 0.29."]}, "run_times": {"this_calculation": ["The learned potential PET-OMat, finite-difference Hessian to precondition DFT's relaxation, 7 runs (20 atoms): 10 to 11 s each on 4 vCPUs (AMD EPYC), summing to 75 s.", "VASP, vdW-DF3-opt2 relaxation in a fixed cell for the elastic constants, 7 runs (20 atoms, 72 k-points): from 4.0 min (2 steps) to 22 min (3 steps) on 32 vCPUs, summing to 70 min.", "Together these used 38 vCPU-hours."]}}